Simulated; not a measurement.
{"formula": "CaPdGaSn", "space_group": "R3m", "property": "Bader charges", "method": {"name": "r²SCAN, with Bader's analysis of the density", "program": "our DFT code", "known_error": "In our tests on over 100 crystals, our DFT code's and VASP's mean charges of an element differed by 0.01 e in the median, and by about 0.3 e at most, in perchlorates, where our DFT code's match a calculation with all the electrons."}, "notes": ["A Bader charge is not an oxidation state: in a salt it's usually smaller, and in an alloy it also counts how the atoms share the space.", "Our own script averages the atoms' charges, and gives any maximum of the density on a bond between two like atoms of a non-metal or metalloid to those atoms.", "Electrons between the atoms, as in an electride, count as an atom's unless the density has a maximum there.", "The values leave out spin–orbit coupling."], "structure": {"cell": {"a": 4.362, "c": 16.608}, "sites": [["Ca", "3a", 0, 0, 0], ["Pd", "3a", 0, 0, 0.1961], ["Ga", "3a", 0, 0, 0.5559], ["Sn", "3a", 0, 0, 0.7933]], "relaxed_in": "r²SCAN", "starting_structure": "a calculated one from the Alexandria database"}, "values": {"mean_charges_e": {"Ca": 1.4, "Pd": -1.07, "Ga": -0.08, "Sn": -0.25}, "mean_basin_volumes_Å3": {"Ca": 15.1, "Pd": 24.8, "Ga": 20.2, "Sn": 31.1}}, "ground_state": {"method": "r²SCAN", "program": "our DFT code", "energy_above_hull_meV_per_atom": 46, "magnetic_order": "none"}, "run_times": {"this_property": ["Our DFT code, r²SCAN single point with Bader charges (4 atoms, 2,560 k-points): 31 s on 4 vCPUs (AMD EPYC)."]}}